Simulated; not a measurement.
{"formula": "P3N5", "space_group": "C2/c", "property": "large polarons", "method": {"name": "r²SCAN, by Fröhlich's model and Feynman's solution of it, from the band masses, the Born charges and the vibrations at Γ", "program": "dft", "known_error": "In our tests on six simple semiconductors and halides, the electrons' coupling lay within 20% of the value that follows from measurements in five (listed by Devreese, arXiv:cond-mat/0004497) and was half of it in CuCl (whose measured phonon we took from memory), and holes, edges of d or f bands and compounds of Pb, Bi or Po weren't tested."}, "notes": ["Masses are in electron masses, at the polar phonons' energy from each band edge, and α is the Fröhlich coupling. The model leaves out short-range forces, which can trap a carrier whatever its α.", "Here k is in the reciprocal vectors of the cell that is given.", "The remaining notes are on the crystal's structure and ground state.", "A measured crystal that otherwise matches it is reported with a distortion to a lower symmetry, which the calculated one lacks.", "The gap in r²SCAN is typically 20 to 30% too narrow, by our tests."], "values": {"electron_frohlich_coupling": 2.16, "electron_polaron_binding_meV": 206, "electron_polaron_mass_m_e": 1.8, "hole_frohlich_coupling": 1.91, "hole_polaron_binding_meV": 185, "hole_polaron_mass_m_e": 1.6, "mean_longitudinal_polar_phonon_meV": 96}, "structure": {"cell": {"a": 8.132, "b": 5.863, "c": 9.182, "beta": 115.73}, "sites": [["P", "4e", 0, 0.4825, 0.25], ["P", "8f", 0.134, 0.204, 0.0551], ["N", "4a", 0, 0, 0], ["N", "8f", 0.1315, 0.3612, 0.1914], ["N", "8f", 0.1448, 0.3554, 0.9001]], "relaxed_in": "r²SCAN", "starting_structure": "a calculated one from the Materials Project"}, "ground_state": {"method": "r²SCAN", "program": "dft", "energy_above_hull_meV_per_atom": 0, "magnetic_order": "none"}, "notes_on_the_results": {"notes": ["ε∞ is 3.78 and ε₀ is 8.04, and 1/ε∞ − 1/ε₀, as a mean over directions, is 0.140. The longitudinal polar modes that screen most lie between 51 and 188 meV. One mean stands for them only roughly.", "Electrons, at the zone-boundary point k = (0.5, 0.5, 0): the conductivity mass is 0.99, and α uses ⟨√m⟩² = 1.3. Summed over the polar modes, α is 2.16, and with a mean phonon of 92 meV the length √(ħ/2mω) is 5.6 Å. That is only a few atomic spacings, so the model's values are rough, and the carrier may well trap itself and hop. The polaron is bound by 206 meV, and its mass is 1.8. With the band's anisotropy, the coupling adds to the polaron's mass, to first order, as α = 2.94 would in a round band. By direction and band, the masses run from about 0.42 to 9.3 or more, so one mass stands for them only roughly.", "Holes, at Γ: the conductivity mass is 1.1, and α uses ⟨√m⟩² = 1.1. Summed over the polar modes, α is 1.91, and with a mean phonon of 94 meV the length √(ħ/2mω) is 6.2 Å. The polaron is bound by 185 meV, and its mass is 1.6.", "Each band within 0.12 eV of an edge is calculated out to 0.4 Å⁻¹ from it, and interpolated smoothly between the calculated directions. The conductivity mass is from the carriers' mean squared speed in those bands, by Boltzmann's weights. Their kT is set to two fifths of the phonons' energy, so that a parabolic band's current would be carried at that energy.", "For the coupling and the range of masses, a band is taken as a parabola in each direction, which understates α and the polaron's mass where it flattens further out. Where it doesn't reach the phonons' energy, the parabola is fitted where it comes nearest to that, and is rough. In the coupling, a split-off band counts by its Boltzmann factor at 300 K, or is left out if it's over 0.04 eV away and flat in some direction. A polaron's mass is the conductivity mass times the factor that Feynman's whole solution gives for the ellipsoid that best fits its band."]}, "run_times": {"this_property": ["r²SCAN DFPT Γ-point phonons, permittivity and Born charges with their ground state (16 atoms, 50 k-points, further k-points of its own for the field's response): 19 s on 16 vCPUs (AMD EPYC).", "r²SCAN single point with band energies, 2 runs (16 atoms, 50 k-points): 10 s (bands at 105 k-points) and 11 s (bands at 189 k-points) on 16 vCPUs (AMD EPYC).", "r²SCAN single point with band energies (16 atoms, 50 k-points, bands at 190 k-points): 13 s on 4 vCPUs (Intel Xeon).", "Together these used 12 vCPU-minutes."]}}